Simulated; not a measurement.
{"subject": "a clean grain boundary", "material": "Mo (bcc)", "boundary": "Σ25 (534)[11-2] symmetric tilt boundary", "method": "Plane-wave PAW DFT in our DFT code, at 0 K, without vibrations or spin–orbit coupling. The cell is a periodic bicrystal of 60 atoms, with two equivalent boundaries about 14 Å apart. r²SCAN relaxed its atoms (to 0.01 eV/Å, from a shaken start in place of the program's test for saddles) and its third vector, with the other two held at r²SCAN's bulk lattice. The boundary's energy is the bicrystal's excess over the perfect crystal, on the same k-points in the plane. The work of separation is the energy to part one boundary into two faces in the same repeat, so it has no plastic work and no larger reconstruction. The faces are as the cut leaves them, and may keep part of the boundary. r²SCAN relaxed the faces on a coarser mesh, and their energy is on the bicrystal's. The values in PBEsol and RPBE are single points on r²SCAN's structures, scaled evenly to each method's own bulk volume. The bicrystal's mesh has 94 k-points, a Gaussian smearing of 0.15 eV is extrapolated to none, and the smooth cutoff's middle is 450 eV in r²SCAN, 450 eV in PBEsol and 450 eV in RPBE. The search for lower electronic states was on for these energies.", "search": "Potentials only proposed the structures. 2,026 trials, many with annealing, varied the grains' slide and the boundary's number of atoms, in repeats of up to 2 coincidence cells. Most ran on the learned potential NEP89, and the learned potential PET-MAD ranked the best. The first two searches, which were independent, ended on the same energy. No other form came close on the potential, and r²SCAN relaxed this one. The cut is the weakest that the potential found among 35 flat and wavy ones.", "lab_check": "This sort missed its lab check, of clean boundaries in metals. The median of three of our higher-energy boundaries stood for a polycrystal. The energies were measured hot, and ours are at 0 K. Works of separation are unchecked.", "our_tests": "These are of samples from all our crystals. Of 62 boundaries searched again, about three times as long and from other seeds, 4 fell by 3 to 5% in energy and no other by over 1%. In 30, grains 1.7 times as thick changed the energy by 1.3% on average (at most 6.5%), and the excess volume by 0.03 Å (10% of its mean). Relaxing 13 again, with no symmetry and the program's own tolerances and test for saddles, left 12 within 0.5%, while one grain of the other transformed. On six, VASP's r²SCAN was within 3% of our DFT code's in the work of separation, and in the energy within 4%, or 0.003 J/m² for a twin of 0.02.", "geometry": {"relation": "The upper grain is the lower one turned by 180° about the boundary's normal.", "disorientation_deg": 51.7, "lower_grain's_directions": {"x": "[11-2]", "y": "[-571]"}, "r²SCAN_lattice_constants_A": [3.151, 3.151, 3.151], "in_series": ["symmetric tilt about [11-2], at 156.9° (the tilt angle, which is 0° on (1-10))"]}, "boundary_energy_J_m2": {"r²SCAN": 1.945, "PBEsol": 1.875, "RPBE": 1.726}, "work_of_separation_J_m2": {"r²SCAN": 4.58, "PBEsol": 4.9, "RPBE": 3.96}, "agreement": "The methods agree on the sign of the boundary's energy, and span 11% of r²SCAN's value. The methods agree on the sign of the work of separation, and span 21% of r²SCAN's value.", "r²SCAN_form": {"about": "A bond joins atoms within 3.8 Å. An atom is disturbed if its nearest shells, of twelve or more atoms, lie, as a root mean square, over a tenth of the shortest bond from their places in either grain. A hole's radius is the distance from its middle to the nearest nucleus. Counts are for one boundary.", "excess_volume_A3_per_A2": 0.21, "repeat_in_coincidence_cells": 1, "repeat's_area_A2": 35.1, "the_boundary's_plane_is": "no mirror or glide plane", "disturbed_atoms_per_nm2": 31.3, "net_bonds_missing_per_nm2": 5.7, "bonds_cut_in_separation_per_nm2": 62.7, "shortest_distances_A": {"bicrystal": {"Mo–Mo": 2.48}, "bulk": {"Mo–Mo": 2.73}}, "roomiest_hole's_radius_A": {"bicrystal": 2.09, "bulk": 1.76}}, "r²SCAN_sites": {"about": "The 12 most disturbed of the boundary's unlike sites, and then the bulk's.", "columns": ["element", "height_over_the_boundary_A", "in_each_repeat", "bonds", "shortest_bond_A", "mean_bond_A", "voronoi_volume_A3", "bader_charge_e"], "rows": [["Mo", 0.34, 1, 12, 2.49, 2.82, 15.3, -0.12], ["Mo", 0.41, 1, 14, 2.66, 2.95, 16.5, 0.03], ["Mo", -0.89, 1, 13, 2.48, 2.89, 15.3, -0.1], ["Mo", 0.68, 1, 15, 2.66, 3.1, 18.2, 0.04], ["Mo", -1.32, 1, 15, 2.64, 3.08, 17.8, 0.05], ["Mo", 1.59, 1, 13, 2.48, 2.9, 15.3, -0.1], ["Mo", -1.01, 1, 13, 2.64, 2.91, 16.3, -0.03], ["Mo", -2.09, 1, 13, 2.49, 2.86, 15.2, -0.05], ["Mo", 1.81, 1, 14, 2.67, 2.96, 16.0, -0.01], ["Mo", 2.22, 1, 14, 2.65, 2.97, 16.8, 0.06], ["Mo", -2.32, 1, 14, 2.64, 2.95, 15.9, -0.02], ["Mo", -2.77, 1, 14, 2.64, 2.96, 16.6, 0.06], ["Mo", "bulk", null, 14, 2.73, 2.91, 15.6, 0.0]]}, "r²SCAN_structure": {"about": "The relaxed bicrystal, in Cartesian Å. One boundary lies at z = 13.58, and the other at about 0.", "cell": [[5.145, -4.548, 0.0], [2.573, 4.548, 0.0], [0.0, 0.0, 27.157]], "atoms": ["Mo 6.53 -1.41 0.34", "Mo 5.20 0.90 0.41", "Mo 1.46 -1.28 0.68", "Mo 5.28 -3.49 1.59", "Mo 3.92 -1.12 1.81", "Mo 2.75 1.24 2.22", "Mo 6.54 -0.91 2.80", "Mo 5.23 1.46 3.13", "Mo 1.42 -0.76 3.61", "Mo 5.26 -2.92 4.10", "Mo 3.96 -0.55 4.50", "Mo 2.69 1.80 4.94", "Mo 6.55 -0.37 5.41", "Mo 5.27 1.99 5.85", "Mo 1.40 -0.20 6.29", "Mo 5.26 -2.36 6.75", "Mo 3.97 0.00 7.19", "Mo 2.70 2.35 7.62", "Mo 6.54 0.19 8.08", "Mo 2.69 -2.01 8.53", "Mo 1.41 0.36 8.95", "Mo 5.25 -1.80 9.43", "Mo 4.00 0.54 9.88", "Mo 2.68 2.92 10.23", "Mo 6.50 0.77 10.81", "Mo 2.73 -1.48 11.26", "Mo 1.41 0.92 11.49", "Mo 5.17 -1.18 12.25", "Mo 3.93 1.12 12.57", "Mo 2.66 3.49 12.69", "Mo 1.19 1.41 13.92", "Mo 2.51 -0.90 13.99", "Mo 6.26 1.28 14.26", "Mo 2.44 3.49 15.16", "Mo 3.80 1.12 15.39", "Mo 4.97 -1.24 15.80", "Mo 1.18 0.91 16.38", "Mo 2.49 -1.46 16.71", "Mo 6.30 0.76 17.19", "Mo 2.45 2.92 17.68", "Mo 3.75 0.55 18.08", "Mo 5.02 -1.80 18.52", "Mo 1.17 0.37 18.99", "Mo 2.45 -1.99 19.42", "Mo 6.32 0.20 19.86", "Mo 2.46 2.36 20.33", "Mo 3.74 0.00 20.76", "Mo 5.02 -2.35 21.19", "Mo 1.17 -0.19 21.66", "Mo 5.03 2.01 22.11", "Mo 6.31 -0.36 22.52", "Mo 2.47 1.80 23.00", "Mo 3.72 -0.54 23.46", "Mo 5.03 -2.92 23.81", "Mo 1.21 -0.77 24.39", "Mo 4.99 1.48 24.84", "Mo 6.31 -0.92 25.07", "Mo 2.54 1.18 25.83", "Mo 3.79 -1.12 26.15", "Mo 5.06 -3.49 26.27"]}, "run_times": ["search for the boundary's low forms, on the learned potential NEP89 (in LAMMPS) and the learned potential PET-MAD, 2 runs: 334 to 335 s each on 16 vCPUs (Intel Xeon).", "r²SCAN relaxation of the bulk, in our DFT code (1 atoms): 12 s on 16 vCPUs (AMD EPYC).", "r²SCAN relaxation of one form of the boundary, with single points of it and of the perfect crystal, in our DFT code (60 atoms): 220 s on 16 vCPUs (AMD EPYC).", "r²SCAN single points of the bicrystal and the perfect crystal, in our DFT code (60 atoms): 404 s on 16 vCPUs (AMD EPYC).", "search for the weakest cut, on the learned potential PET-MAD (60 atoms): 25 s on 16 vCPUs (AMD EPYC).", "r²SCAN relaxation and single point of the cleaved cell, in our DFT code (60 atoms): 788 s on 16 vCPUs (AMD EPYC).", "PBEsol relaxation of the bulk, in our DFT code (1 atoms): 13 s on 16 vCPUs (AMD EPYC).", "PBEsol single points of the bicrystal and the perfect crystal, in our DFT code (60 atoms): 255 s on 16 vCPUs (AMD EPYC).", "PBEsol single point of the cleaved cell, in our DFT code (60 atoms): 231 s on 16 vCPUs (AMD EPYC).", "RPBE relaxation of the bulk, in our DFT code (1 atoms): 13 s on 16 vCPUs (AMD EPYC).", "RPBE single points of the bicrystal and the perfect crystal, in our DFT code (60 atoms): 210 s on 16 vCPUs (AMD EPYC).", "RPBE single point of the cleaved cell, in our DFT code (60 atoms): 268 s on 16 vCPUs (AMD EPYC)."]}